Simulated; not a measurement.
{"formula": "LaY2P", "space_group": "R-3m", "property": "plasma frequency and Fermi velocity", "method": {"name": "r²SCAN+rVV10", "program": "The DFT code and BoltzTraP2 26.3.1", "known_error": "In our tests on 28 metals, its plasma frequencies missed the measured ones by 13% in the median and were mostly too high, most of all in the magnets Fe and FeSn, at 1.7 and 2.6 times the measured."}, "notes": ["BoltzTraP2 interpolated the bands from 728 irreducible k-points. The sums over the Fermi surface are at 300 K, without spin–orbit coupling. The plasma frequency is Drude's, unscreened. All electrons are taken to have one mean free path λ, which isn't calculated. Correlations that make electrons heavier are left out.", "These are the figures of the magnetic order that is given, and can change much with that order.", "The remaining notes are on the crystal's structure and ground state.", "r²SCAN+rVV10 can give a metal moments that are too large, or that the real one lacks, and can choose the wrong order."], "values": {"plasma_frequency_eV": 1.96, "rms_fermi_velocity_1e5_m_per_s": 1.91, "resistivity_times_mean_free_path_1e-16_ohm_m2": 27.5, "lowest_plasma_frequency_eV": 1.52, "highest_plasma_frequency_eV": 2.15, "resistivity_times_mean_free_path_along_best_axis_1e-16_ohm_m2": 24.0, "resistivity_times_mean_free_path_along_worst_axis_1e-16_ohm_m2": 38.3}, "structure": {"cell": {"a": 3.845, "c": 28.985}, "sites": [["La", "3a", 0, 0, 0], ["Y", "6c", 0, 0, 0.2224], ["P", "3b", 0, 0, 0.5]], "relaxed_in": "r²SCAN+rVV10", "starting_structure": "a calculated one from the Alexandria database"}, "ground_state": {"method": "r²SCAN+rVV10", "program": "dft", "energy_above_hull_meV_per_atom": 110, "magnetic_order": "antiferromagnetic"}, "notes_on_the_results": {"notes": ["The plasma frequency is 2.15 eV in the ab plane and 1.52 along c, with a root mean square of 1.96. On their own k-mesh, these sums have 1.25 states per eV and atom at the Fermi level.", "The resistivity times λ is 24.0 × 10⁻¹⁶ Ω m² in the ab plane and 38.3 along c, with a harmonic mean of 27.5."]}, "run_times": {"this_property": ["r²SCAN+rVV10 single point with band energies, 7 runs (8 atoms, 1,323 k-points, spin-polarised): from 24 s (bands at 40 k-points) to 1.8 min (bands at 728 k-points) on 16 vCPUs, summing to 7.2 min.", "BoltzTraP2, band interpolation and Boltzmann transport, 4 runs (8 atoms, 16 bands): from 4 s (40 irreducible k-points) to 7 s (728 irreducible k-points) on 4 vCPUs (AMD EPYC), summing to 19 s.", "Together these used 1.9 vCPU-hours."]}}